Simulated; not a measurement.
{"formula": "MgTiIrZn", "space_group": "F-43m", "property": "relaxed structure and formation energy", "method": {"name": "r²SCAN", "program": "dft", "known_error": "On alloys and other crystals with few anions or none in our tests, it missed measured formation enthalpies by 0.05 eV per atom and volumes by 1.5% on average. Its competing phases and elements may have used any of our builds. Put on one zero, their energies agreed within 0.13 meV per atom in nine of ten, but about one magnetic run in fifty ended in another state."}, "notes": ["A learned potential took the relaxation's first steps, and DFT finished it. No distortion of lower symmetry was looked for, except any that an order of spins or orbitals brings, so the crystal may be unstable against one.", "The values with spin–orbit coupling rest on a further run, with no atom moved. All the others leave it out.", "The hull is built from a list of measured and predicted phases of these elements, in the same method. Most of those were relaxed by a learned potential and then loosely by DFT, which in a few left the potential's cell as it was.", "In our tests the cohesive energies of 22 transition metals missed by 0.4 eV per atom on average, and a compound carries its elements' errors in proportion.", "The states at the Fermi level are averaged over about 0.1 eV.", "The formation energy is relative to hcp Mg, ω-Ti (lower in r²SCAN than its usual form), fcc Ir and hcp Zn.", "Our list of phases has no other structure of this formula, so none was compared."], "structure": {"cell": {"a": 6.228}, "sites": [["Mg", "4a", 0, 0, 0], ["Ti", "4b", 0.5, 0.5, 0.5], ["Ir", "4c", 0.25, 0.25, 0.25], ["Zn", "4d", 0.75, 0.75, 0.75]], "relaxed_in": "r²SCAN", "before_relaxation": {"source": "a calculated one from the Alexandria database", "space_group": "F-43m", "cell": {"a": 6.276}, "sites": [["Mg", "4a", 0, 0, 0], ["Ti", "4b", 0.5, 0.5, 0.5], ["Ir", "4c", 0.25, 0.25, 0.25], ["Zn", "4d", 0.75, 0.75, 0.75]]}}, "values": {"formation_energy_eV_per_atom": -0.503, "energy_above_hull_meV_per_atom": 48, "cohesive_energy_eV_per_atom": 4.25, "band_gap_eV": 0.0, "states_at_fermi_level_per_eV_per_atom": 0.72, "unenhanced_sommerfeld_coefficient_mJ_per_K2_per_mol_of_atoms": 1.7, "density_g_per_cm3": 9.07, "volume_Å3_per_atom": 15.1, "magnetic_order": "none", "formation_energy_with_spin_orbit_eV_per_atom": -0.497, "band_gap_with_spin_orbit_eV": 0.0, "states_at_fermi_level_with_spin_orbit_per_eV_per_atom": 0.73, "dimensions_of_bonding": 3, "is_polar": false, "nearest_neighbours_Å": {"Mg–Ir": 2.7, "Ti–Zn": 2.7}, "neighbours": {"Mg": "4 Ir at 2.70 Å, 4 Zn at 2.70 Å and 6 Ti at 3.11 Å", "Ti": "4 Zn at 2.70 Å, 4 Ir at 2.70 Å and 6 Mg at 3.11 Å", "Ir": "4 Mg at 2.70 Å, 4 Ti at 2.70 Å and 6 Zn at 3.11 Å", "Zn": "4 Ti at 2.70 Å, 4 Mg at 2.70 Å and 6 Ir at 3.11 Å"}, "lowest_mixture_of_other_formulas": [{"formula": "Mg2IrZn3", "space_group": "R-3m", "share_of_atoms": 0.5, "formation_energy_eV_per_atom": -0.386, "structure_is_from": "Alexandria"}, {"formula": "Ti2Ir", "space_group": "I4/mmm", "share_of_atoms": 0.333, "formation_energy_eV_per_atom": -0.781, "structure_is_by_analogy": true}, {"formula": "Mg3TiIr2", "space_group": "Fd-3m", "share_of_atoms": 0.167, "formation_energy_eV_per_atom": -0.586, "structure_is_by_analogy": true}], "energy_above_that_mixture_meV_per_atom": 48}, "notes_on_the_results": {"notes": ["No lower state came from starting with parallel or opposed spins."]}, "run_times": {"relaxation_and_ground_state": ["The learned potential PET-MAD, first guess at the structure, which DFT may not use (4 atoms): 11 s on 4 vCPUs (Intel Xeon).", "r²SCAN single point, 7 runs: from 5 s (4 atoms, 8×8×8 k-mesh, light settings) to 24 s (8 atoms, 256 k-points, spin-polarised, light settings) on 4 vCPUs (Intel Xeon), summing to 81 s.", "r²SCAN relaxation, 2 runs (4 atoms, 4 steps): 10 s (9×9×9 k-mesh) and 15 s (15×15×15 k-mesh) on 4 vCPUs (Intel Xeon).", "r²SCAN single point with band energies (4 atoms, 9×9×9 k-mesh, bands at 132 k-points): 12 s on 4 vCPUs (Intel Xeon).", "r²SCAN single point with density of states (4 atoms, 13×13×13 k-mesh): 13 s on 4 vCPUs (Intel Xeon).", "r²SCAN+SOC single point with density of states (4 atoms, 13×13×13 k-mesh): 11 s on 16 vCPUs (Intel Xeon).", "Together these used 12 vCPU-minutes."]}}